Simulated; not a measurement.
{"formula": "Nb5Rh4Cu", "space_group": "P4/mmm", "property": "plasma frequency and Fermi velocity", "method": {"name": "r²SCAN", "program": "The DFT code and BoltzTraP2 26.3.1", "known_error": "In our tests on 28 metals, its plasma frequencies missed the measured ones by 13% in the median and were mostly too high, most of all in the magnets Fe and FeSn, at 1.7 and 2.6 times the measured."}, "notes": ["BoltzTraP2 interpolated the bands from 2208 irreducible k-points. The sums over the Fermi surface are at 300 K, without spin–orbit coupling. The plasma frequency is Drude's, unscreened. All electrons are taken to have one mean free path λ, which isn't calculated. Correlations that make electrons heavier are left out."], "structure": {"cell": {"a": 2.838, "c": 19.236}, "sites": [["Nb", "1a", 0, 0, 0], ["Nb", "2g", 0, 0, 0.201], ["Nb", "2g", 0, 0, 0.4011], ["Rh", "2h", 0.5, 0.5, 0.1], ["Rh", "2h", 0.5, 0.5, 0.3011], ["Cu", "1d", 0.5, 0.5, 0.5]], "relaxed_in": "r²SCAN", "starting_structure": "a calculated one from the Alexandria database"}, "values": {"plasma_frequency_eV": 5.94, "rms_fermi_velocity_1e5_m_per_s": 4.93, "resistivity_times_mean_free_path_1e-16_ohm_m2": 7.43, "lowest_plasma_frequency_eV": 4.68, "highest_plasma_frequency_eV": 6.48, "resistivity_times_mean_free_path_along_best_axis_1e-16_ohm_m2": 6.25, "resistivity_times_mean_free_path_along_worst_axis_1e-16_ohm_m2": 11.9}, "ground_state": {"method": "r²SCAN", "program": "dft", "energy_above_hull_meV_per_atom": 50, "magnetic_order": "none"}, "notes_on_the_results": {"notes": ["The plasma frequency is 6.48 eV in the ab plane and 4.68 along c, with a root mean square of 5.94. On their own k-mesh, these sums have 0.86 states per eV and atom at the Fermi level.", "The resistivity times λ is 6.25 × 10⁻¹⁶ Ω m² in the ab plane and 11.9 along c, with a harmonic mean of 7.43."]}, "run_times": {"this_property": ["r²SCAN single point with band energies (10 atoms, 288 k-points, bands at 70 k-points): 21 s on 4 vCPUs (Intel Xeon).", "r²SCAN single point with band energies, 10 runs (10 atoms, 288 k-points): from 8 s (bands at 161 k-points) to 46 s (bands at 736 k-points) on 16 vCPUs, summing to 3.2 min.", "BoltzTraP2, band interpolation and Boltzmann transport, 5 runs (10 atoms, 14 bands): from 9 s (161 irreducible k-points) to 44 s (2,208 irreducible k-points) on 4 vCPUs (Intel Xeon), summing to 93 s.", "Together these used 59 vCPU-minutes."]}}